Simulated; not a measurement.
{"formula": "Ac4Ir2S", "space_group": "R-3m", "property": "electric field gradients and quadrupole couplings", "method": {"name": "r²SCAN+rVV10", "program": "dft", "known_error": "These runs use's own PAW data, which differ from the ground state's."}, "notes": ["The gradients are for atoms at rest. Vzz is the tensor's principal value of largest size. A coupling is the size of eQVzz/h, for the isotope's tabulated quadrupole moment Q (Stone, IAEA, INDC(NDS)-0833, 2021). A site's number counts its element's sites in the structure's order.", "Spin–orbit coupling is left out, which can move the gradients at and beside Ir. In our tests it moved some heavy elements' by next to nothing, and Bi's in Bi₂Se₃ by over half.", "We haven't compared a gradient at Ac1 and Ac2 with measurement, so the known error doesn't cover it."], "caution": "Some of these results are doubtful; see the notes after them.", "structure": {"cell": {"a": 4.328, "c": 42.174}, "sites": [["Ac", "6c", 0, 0, 0.1235], ["Ac", "6c", 0, 0, 0.2867], ["Ir", "6c", 0, 0, 0.421], ["S", "3a", 0, 0, 0]], "relaxed_in": "r²SCAN+rVV10", "starting_structure": "a calculated one from the Alexandria database"}, "values": {"sites": {"Ac1": {"Vzz_1e21_V_per_m2": 8.45, "asymmetry": 0.0}, "Ac2": {"Vzz_1e21_V_per_m2": -7.88, "asymmetry": 0.0}, "Ir": {"Vzz_1e21_V_per_m2": -2.61, "asymmetry": 0.0, "Vzz_axis": "along c", "isotope": "191Ir", "quadrupole_coupling_size_MHz": 51.5, "highest_NQR_line_MHz": 25.8}, "S": {"Vzz_1e21_V_per_m2": -0.55, "asymmetry": 0.0, "isotope": "33S", "quadrupole_coupling_size_MHz": 0.919, "highest_NQR_line_MHz": 0.459}}}, "ground_state": {"method": "r²SCAN+rVV10", "program": "dft", "energy_above_hull_meV_per_atom": 0, "magnetic_order": "none"}, "notes_on_the_results": {"notes": ["By Löwdin's projections in the DFT code, Ir's d orbitals hold 8.14 electrons, and dxy + dx²−y² − (dxz + dyz)/2 − dz² is −0.01, with z along the axis of Vzz. These counts move charge from anions to cations, so they compare only between sites with like neighbours, and to about 0.03 electron. A positive imbalance makes Vzz more positive, but uneven p orbitals, which aren't counted, often outweigh it.", "The gradient at Ir is less sure than the known error says.", "At Ac1, Ac2 and S, a coarser mesh of k-points may change the gradient by up to a quarter, or by 0.04 × 10²¹ V/m² where it is small.", "The remaining notes are on the crystal's structure and ground state.", "The ground state's bands, in r²SCAN+rVV10, touch or overlap only slightly, and that functional can close a real gap."]}, "run_times": {"this_property": ["r²SCAN+rVV10 single point with electric field gradients (7 atoms, 2,000 k-points): 90 s on 4 vCPUs (Intel Xeon).", "r²SCAN+rVV10 single point with electric field gradients on a coarser k-mesh as a check (7 atoms, 1,024 k-points): 53 s on 4 vCPUs (Intel Xeon).", "r²SCAN+rVV10 single point (7 atoms, 432 k-points): 35 s on 4 vCPUs (Intel Xeon).", "Together these used 12 vCPU-minutes."]}}